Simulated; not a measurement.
{"formula": "VCrSi4", "space_group": "P2", "property": "electric field gradients and quadrupole couplings", "method": {"name": "r²SCAN", "program": "dft", "known_error": "In our tests on 74 crystals, none a known magnet or with a U, 83 quadrupole couplings lay typically 10% from the measured ones, but small ones can be far off, and in four salts with nearly degenerate d orbitals Fe's Mössbauer splittings were mostly 1.6 to 3 times too large."}, "notes": ["The gradients are for atoms at rest. Vzz is the tensor's principal value of largest size. A coupling is the size of eQVzz/h, for the isotope's tabulated quadrupole moment Q (Stone, IAEA, INDC(NDS)-0833, 2021). A site's number counts its element's sites in the structure's order.", "The gradients are those of the magnetic state, whose order, uneven filling of the orbitals or slight distortion can give a site a gradient or an asymmetry that the structure's symmetry forbids. Where it makes a site's atoms differ, the largest is given. An NQR line leaves out the hyperfine field of that order, which would split it.", "The remaining notes are on the crystal's structure and ground state.", "r²SCAN puts the magnetic metals Cr, Fe and Co too low in energy beside many of their compounds, so one that has been made can seem unstable, most of all where that element is among its competing phases.", "r²SCAN can give a metal moments that are too large, or that the real one lacks, and can choose the wrong order."], "caution": "Some of these results are doubtful; see the notes after them.", "values": {"sites": {"V1": {"Vzz_1e21_V_per_m2": -2.23, "asymmetry": 0.16, "Vzz_axis": "at 63° to its shortest bond (to Si)", "isotope": "51V", "quadrupole_coupling_size_MHz": 2.81, "highest_NQR_line_MHz": 0.6}, "V2": {"Vzz_1e21_V_per_m2": -2.39, "asymmetry": 0.25, "Vzz_axis": "at 61° to its shortest bond (to Si)", "isotope": "51V", "quadrupole_coupling_size_MHz": 3.01, "highest_NQR_line_MHz": 0.64}, "V3": {"Vzz_1e21_V_per_m2": -2.42, "asymmetry": 0.35, "Vzz_axis": "at 61° to its shortest bond (to Si)", "isotope": "51V", "quadrupole_coupling_size_MHz": 3.04, "highest_NQR_line_MHz": 0.644}, "Cr1": {"Vzz_1e21_V_per_m2": -2.05, "asymmetry": 0.35, "isotope": "53Cr", "quadrupole_coupling_size_MHz": 7.42, "highest_NQR_line_MHz": 3.79}, "Cr2": {"Vzz_1e21_V_per_m2": -1.99, "asymmetry": 0.13, "isotope": "53Cr", "quadrupole_coupling_size_MHz": 7.21, "highest_NQR_line_MHz": 3.62}, "Cr3": {"Vzz_1e21_V_per_m2": -2.0, "asymmetry": 0.4, "isotope": "53Cr", "quadrupole_coupling_size_MHz": 7.26, "highest_NQR_line_MHz": 3.73}, "Si1": {"Vzz_1e21_V_per_m2": -2.13, "asymmetry": 0.24}, "Si2": {"Vzz_1e21_V_per_m2": -1.23, "asymmetry": 0.72}, "Si3": {"Vzz_1e21_V_per_m2": -1.15, "asymmetry": 0.89}, "Si4": {"Vzz_1e21_V_per_m2": -2.39, "asymmetry": 0.22}, "Si5": {"Vzz_1e21_V_per_m2": -1.07, "asymmetry": 0.81}, "Si6": {"Vzz_1e21_V_per_m2": -2.2, "asymmetry": 0.17}}}, "structure": {"cell": {"a": 4.452, "b": 12.629, "c": 4.461, "beta": 119.8}, "sites": [["V", "1a", 0, 0, 0], ["V", "1a", 0, 0.4972, 0], ["V", "1c", 0.5, 0.667, 0], ["Cr", "1b", 0, 0.3301, 0.5], ["Cr", "1b", 0, 0.8337, 0.5], ["Cr", "1c", 0.5, 0.1673, 0], ["Si", "2e", 0.1715, 0.1663, 0.3367], ["Si", "2e", 0.1718, 0.6662, 0.3365], ["Si", "2e", 0.3348, 0.498, 0.6628], ["Si", "2e", 0.336, 0.8332, 0.1729], ["Si", "2e", 0.336, 1, 0.6655], ["Si", "2e", 0.3372, 0.3316, 0.1712]], "relaxed_in": "r²SCAN", "starting_structure": "a calculated one from the Materials Project"}, "ground_state": {"method": "r²SCAN", "program": "dft", "energy_above_hull_meV_per_atom": 23, "magnetic_order": "ferromagnetic"}, "notes_on_the_results": {"notes": ["By Löwdin's projections, V1's d orbitals hold 4.30 electrons, and dxy + dx²−y² − (dxz + dyz)/2 − dz² is −0.08, with z along the axis of Vzz; V2's d orbitals hold 4.30 electrons, and dxy + dx²−y² − (dxz + dyz)/2 − dz² is −0.09, with z along the axis of Vzz; V3's d orbitals hold 4.29 electrons, and dxy + dx²−y² − (dxz + dyz)/2 − dz² is −0.08, with z along the axis of Vzz. These counts move charge from anions to cations, so they compare only between sites with like neighbours, and to about 0.03 electron. A positive imbalance makes Vzz more positive, but uneven p orbitals, which aren't counted, often outweigh it.", "At Cr1, Cr2, Cr3, Si1, Si2, Si3, Si4, Si5 and Si6, a coarser mesh of k-points may change the gradient by up to a quarter, or by 0.04 × 10²¹ V/m² where it is small.", "Where the asymmetry is near 1, Vzz's sign and axis say little."]}, "run_times": {"this_property": ["r²SCAN single point with electric field gradients, 2 runs (18 atoms, spin-polarised): 2.0 min (462 k-points) and 3.8 min (980 k-points) on 16 vCPUs (AMD EPYC).", "r²SCAN single point (18 atoms, 462 k-points, spin-polarised): 2.5 min on 16 vCPUs (AMD EPYC).", "Together these used 2.2 vCPU-hours."]}}